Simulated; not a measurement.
{"formula": "ScTiAl", "space_group": "P6_3/mmc", "property": "plasma frequency and Fermi velocity", "method": {"name": "r²SCAN", "program": "The DFT code and BoltzTraP2 26.3.1", "known_error": "In our tests on 28 metals, its plasma frequencies missed the measured ones by 13% in the median and were mostly too high, most of all in the magnets Fe and FeSn, at 1.7 and 2.6 times the measured."}, "notes": ["BoltzTraP2 interpolated the bands from 378 irreducible k-points. The sums over the Fermi surface are at 300 K, without spin–orbit coupling. The plasma frequency is Drude's, unscreened. All electrons are taken to have one mean free path λ, which isn't calculated. Correlations that make electrons heavier are left out.", "These are the figures of the magnetic order that is given, and can change much with that order.", "The remaining notes are on the crystal's structure and ground state.", "r²SCAN can give a metal moments that are too large, or that the real one lacks, and can choose the wrong order."], "structure": {"cell": {"a": 4.731, "c": 5.862}, "sites": [["Sc", "2a", 0, 0, 0], ["Ti", "2c", "1/3", "2/3", 0.25], ["Al", "2d", "1/3", "2/3", 0.75]], "relaxed_in": "r²SCAN", "starting_structure": "a calculated one from the Alexandria database"}, "values": {"plasma_frequency_eV": 2.16, "rms_fermi_velocity_1e5_m_per_s": 2.82, "resistivity_times_mean_free_path_1e-16_ohm_m2": 31.7, "lowest_plasma_frequency_eV": 2.04, "highest_plasma_frequency_eV": 2.36, "resistivity_times_mean_free_path_along_best_axis_1e-16_ohm_m2": 25.7, "resistivity_times_mean_free_path_along_worst_axis_1e-16_ohm_m2": 35.9, "spin_polarisation_of_current_percent": -21}, "ground_state": {"method": "r²SCAN", "program": "dft", "energy_above_hull_meV_per_atom": 61, "magnetic_order": "ferromagnetic"}, "notes_on_the_results": {"notes": ["The plasma frequency is 2.04 eV in the ab plane and 2.36 along c, with a root mean square of 2.16.", "The resistivity times λ is 35.9 × 10⁻¹⁶ Ω m² in the ab plane and 25.7 along c, with a harmonic mean of 31.7.", "The mean plasma frequency is 1.36 eV for the majority spin and 1.67 eV for the minority spin, which add in squares. In these sums the two spins have 0.23 and 0.19 states per eV and atom, with root-mean-square velocities of 2.38 and 3.29 × 10⁵ m/s. With one relaxation time, the current's spin polarisation is 21%, in favour of the minority spin."]}, "run_times": {"this_property": ["r²SCAN single point with band energies, 5 runs (6 atoms, 1,210 k-points, spin-polarised): from 6 s (bands at 70 k-points) to 10 s (bands at 378 k-points) on 16 vCPUs, summing to 39 s.", "BoltzTraP2, band interpolation and Boltzmann transport, 3 runs (6 atoms, 11 bands): from 5 s (70 irreducible k-points) to 6 s (378 irreducible k-points) on 4 vCPUs (AMD EPYC), summing to 16 s.", "Together these used 11 vCPU-minutes."]}}